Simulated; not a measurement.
{"material": "amorphous Hf₀.₉Ti₀.₁O₂ on 4H-SiC", "family": "amorphous insulators on GaN and silicon carbide", "design": {"channel": "4H-SiC", "host": "Hf", "guest": "Ti", "share": 0.1, "nitrogen": 0}, "what": "one periodic stack of amorphous Hf₀.₉Ti₀.₁O₂ and 4H-SiC(0001), with two interfaces", "formula": "Hf28Ti3C120H24O74Si120", "method": "Quenched from the melt with the learned potential PET-MAD, and partly relaxed in r²SCAN with the channel's inner planes held. The barriers use this stack's line-up, HSE06 edges for the channel, and dielectric-dependent PBE0 edges for the vibrating glass. The channel is two mirrored halves, whose backs are capped with hydrogen and face each other across a gap.", "check_against_measurements": {"summary": "Barriers for holes were compared with 18 photoemission values from three groups, mostly of simple oxides on GaN. A change of insulator within one group's values was 0.63 eV off, against 1.03 eV for predicting no change, but among the metal oxides alone it was hardly better than predicting no change. Barriers for electrons failed the same check (1.6 eV off, no better than no change), and oxynitrides, the interface's own dipole and the other properties are unchecked.", "properties": {"barrier for holes": {"bar": "missed, with an error in a change of 0.63 eV, where 0.5 was allowed and predicting no change gives 1.03", "least_change_taken_as_resolved": "0.65 eV"}}, "failed": {"barrier for electrons": "an error in a change of 1.63 eV, against a bar of 0.50 and 1.60 for predicting no change"}}, "known_limit": "Against 12 measured cases on GaN and SiC, ten of this method's conduction edges were within about 0.8 eV, as often high as low. MgO's was about 3 eV too low, and that of an oxide of Al and Ti 1.5 eV too high. So a change in the barrier for electrons between insulators was no better than predicting none.", "caveats": ["By our own rule, a cell is partly crystallised if its cations' strongest Bragg peak is over half a perfect crystal's. Glassy ones have 0.15 to 0.4 of it, and some lie between.", "The hybrid's gaps of these glasses can miss those of real films by about 2 eV either way. Silica's is 9.9 eV against a measured 8.9 (Afanas'ev and Stesmans, 2000), and MgO's barriers on GaN are 2.3 eV for holes and 0.1 for electrons, against a measured 1.2 and 2.8 (Supardan and colleagues, 2019)."], "against_photoemission": "This very pair wasn't compared. In the check's HfO₂ on 4H-SiC, the insulator's conduction edge over the channel's valence edge is 0.23 eV above one group's measured value, and the barrier for holes is 0.57 eV above one group's measured value. This design may miss by another amount.", "quench_ps": 13.8, "partly_crystallised": false, "strongest_bragg_peak_of_the_cations": 0.265, "barriers_ev": {"electrons": 0.409, "holes": 2.274}, "r2scan_gap_at_one_k_point_ev": 1.893, "largest_force_left_ev_angstrom": 0.088, "structure_from_learned_potential": {"lattice_angstrom": [[9.228, 5.328, 0.0], [-9.228, 5.328, 0.0], [0.0, 0.0, 43.179]], "sites_fractional": [["Si", 0.9995, 0.5022, 0.6345], ["Si", 0.1719, 0.8355, 0.6335], ["Si", 0.0051, 0.0026, 0.6344], ["Si", 0.1658, 0.3366, 0.6365], ["Si", 0.3321, 0.6655, 0.6352], ["Si", 0.338, 0.1704, 0.6335], ["Si", 0.5053, 0.5028, 0.6349], ["Si", 0.6647, 0.8317, 0.6361], ["Si", 0.5016, 0.0012, 0.6345], ["Si", 0.6672, 0.3335, 0.6338], ["Si", 0.8366, 0.6695, 0.6342], ["Si", 0.8353, 0.1662, 0.6364], ["C", 0.168, 0.6665, 0.62], ["C", 0.3371, 0.0027, 0.6191], ["C", 0.1688, 0.1715, 0.6205], ["C", 0.3349, 0.4999, 0.6215], ["C", 0.4991, 0.8325, 0.6209], ["C", 0.5034, 0.3371, 0.6196], ["C", 0.6692, 0.6691, 0.6201], ["C", 0.8342, 0.9988, 0.6216], ["C", 0.6698, 0.1675, 0.6206], ["C", 0.8336, 0.501, 0.62], ["C", 0.0033, 0.8356, 0.6202], ["C", 1.0, 0.3342, 0.6208], ["Si", 0.1671, 0.6666, 0.5763], ["Si", 0.3341, 0.0004, 0.576], ["Si", 0.1668, 0.1679, 0.5766], ["Si", 0.3333, 0.4996, 0.5769], ["Si", 0.4995, 0.8329, 0.5768], ["Si", 0.5006, 0.3342, 0.5761], ["Si", 0.667, 0.6672, 0.5765], ["Si", 0.8332, 0.9996, 0.577], ["Si", 0.6675, 0.1669, 0.5766], ["Si", 0.8332, 0.5, 0.5763], ["Si", 0.0004, 0.8339, 0.5763], ["Si", 0.9998, 0.3332, 0.5768], ["C", 0.1667, 0.5, 0.5619], ["C", 0.3333, 0.8333, 0.5619], ["C", 0.1667, 1.0, 0.5619], ["C", 0.3333, 0.3333, 0.5619], ["C", 0.5, 0.6667, 0.5619], ["C", 0.5, 0.1667, 0.5619], ["C", 0.6667, 0.5, 0.5619], ["C", 0.8333, 0.8333, 0.5619], ["C", 0.6667, 1.0, 0.5619], ["C", 0.8333, 0.3333, 0.5619], ["C", 0.0, 0.6667, 0.5619], ["C", 0.0, 0.1667, 0.5619], ["Si", 0.1667, 0.5, 0.518], ["Si", 0.3333, 0.8333, 0.518], ["Si", 0.1667, 1.0, 0.518], ["Si", 0.3333, 0.3333, 0.518], ["Si", 0.5, 0.6667, 0.518], ["Si", 0.5, 0.1667, 0.518], ["Si", 0.6667, 0.5, 0.518], ["Si", 0.8333, 0.8333, 0.518], ["Si", 0.6667, 1.0, 0.518], ["Si", 0.8333, 0.3333, 0.518], ["Si", 0.0, 0.6667, 0.518], ["Si", 0.0, 0.1667, 0.518], ["C", 0.1667, 0.6667, 0.5034], ["C", 0.3333, 0.0, 0.5034], ["C", 0.1667, 0.1667, 0.5034], ["C", 0.3333, 0.5, 0.5034], ["C", 0.5, 0.8333, 0.5034], ["C", 0.5, 0.3333, 0.5034], ["C", 0.6667, 0.6667, 0.5034], ["C", 0.8333, 0.0, 0.5034], ["C", 0.6667, 0.1667, 0.5034], ["C", 0.8333, 0.5, 0.5034], ["C", 0.0, 0.8333, 0.5034], ["C", 0.0, 0.3333, 0.5034], ["Si", 0.1667, 0.6667, 0.4597], ["Si", 0.3333, 0.0, 0.4597], ["Si", 0.1667, 0.1667, 0.4597], ["Si", 0.3333, 0.5, 0.4597], ["Si", 0.5, 0.8333, 0.4597], ["Si", 0.5, 0.3333, 0.4597], ["Si", 0.6667, 0.6667, 0.4597], ["Si", 0.8333, 0.0, 0.4597], ["Si", 0.6667, 0.1667, 0.4597], ["Si", 0.8333, 0.5, 0.4597], ["Si", 0.0, 0.8333, 0.4597], ["Si", 0.0, 0.3333, 0.4597], ["C", 1.0, 0.5, 0.4453], ["C", 0.1667, 0.8333, 0.4453], ["C", 0.0, 0.0, 0.4453], ["C", 0.1667, 0.3333, 0.4453], ["C", 0.3333, 0.6667, 0.4453], ["C", 0.3333, 0.1667, 0.4453], ["C", 0.5, 0.5, 0.4453], ["C", 0.6667, 0.8333, 0.4453], ["C", 0.5, 1.0, 0.4453], ["C", 0.6667, 0.3333, 0.4453], ["C", 0.8333, 0.6667, 0.4453], ["C", 0.8333, 0.1667, 0.4453], ["Si", 1.0, 0.5, 0.4014], ["Si", 0.1667, 0.8333, 0.4014], ["Si", 0.0, 0.0, 0.4014], ["Si", 0.1667, 0.3333, 0.4014], ["Si", 0.3333, 0.6667, 0.4014], ["Si", 0.3333, 0.1667, 0.4014], ["Si", 0.5, 0.5, 0.4014], ["Si", 0.6667, 0.8333, 0.4014], ["Si", 0.5, 1.0, 0.4014], ["Si", 0.6667, 0.3333, 0.4014], ["Si", 0.8333, 0.6667, 0.4014], ["Si", 0.8333, 0.1667, 0.4014], ["C", 0.1667, 0.6667, 0.3868], ["C", 0.3333, 0.0, 0.3868], ["C", 0.1667, 0.1667, 0.3868], ["C", 0.3333, 0.5, 0.3868], ["C", 0.5, 0.8333, 0.3868], ["C", 0.5, 0.3333, 0.3868], ["C", 0.6667, 0.6667, 0.3868], ["C", 0.8333, 0.0, 0.3868], ["C", 0.6667, 0.1667, 0.3868], ["C", 0.8333, 0.5, 0.3868], ["C", 0.0, 0.8333, 0.3868], ["C", 0.0, 0.3333, 0.3868], ["H", 0.1667, 0.6667, 0.362], ["H", 0.3333, 0.0, 0.362], ["H", 0.1667, 0.1667, 0.362], ["H", 0.3333, 0.5, 0.362], ["H", 0.5, 0.8333, 0.362], ["H", 0.5, 0.3333, 0.362], ["H", 0.6667, 0.6667, 0.362], ["H", 0.8333, 0.0, 0.362], ["H", 0.6667, 0.1667, 0.362], ["H", 0.8333, 0.5, 0.362], ["H", 0.0, 0.8333, 0.362], ["H", 0.0, 0.3333, 0.362], ["Si", 0.001, 0.5053, 0.9985], ["Si", 0.1651, 0.8361, 0.9985], ["Si", 0.9999, 0.0028, 0.0004], ["Si", 0.163, 0.3349, 0.9991], ["Si", 0.3309, 0.6706, 0.9986], ["Si", 0.3315, 0.1709, 0.0007], ["Si", 0.5005, 0.5054, 0.0015], ["Si", 0.6619, 0.8341, 0.0009], ["Si", 0.4985, 0.0019, 0.9997], ["Si", 0.6607, 0.3337, 0.9992], ["Si", 0.8327, 0.6708, 0.9993], ["Si", 0.8307, 0.1715, 0.0], ["C", 0.1658, 0.6708, 0.0135], ["C", 0.3311, 0.0023, 0.0137], ["C", 0.1657, 0.1704, 0.0149], ["C", 0.331, 0.5034, 0.0137], ["C", 0.4957, 0.8348, 0.0149], ["C", 0.4979, 0.3366, 0.0149], ["C", 0.6672, 0.6699, 0.0153], ["C", 0.8316, 0.0033, 0.0136], ["C", 0.6641, 0.1692, 0.0146], ["C", 0.8312, 0.5012, 0.0129], ["C", 0.0001, 0.8354, 0.0144], ["C", 0.9982, 0.3372, 0.0143], ["Si", 0.1666, 0.6675, 0.0578], ["Si", 0.3326, 0.9999, 0.0579], ["Si", 0.1666, 0.1675, 0.0583], ["Si", 0.3326, 0.5007, 0.0579], ["Si", 0.4988, 0.8333, 0.0582], ["Si", 0.4997, 0.3337, 0.0585], ["Si", 0.6671, 0.6672, 0.0586], ["Si", 0.8331, 0.0008, 0.0579], ["Si", 0.6664, 0.1672, 0.0582], ["Si", 0.8331, 0.4999, 0.0575], ["Si", 0.0003, 0.8335, 0.0581], ["Si", 0.9997, 0.3341, 0.058], ["C", 0.1667, 0.5, 0.0728], ["C", 0.3333, 0.8333, 0.0728], ["C", 0.1667, 1.0, 0.0728], ["C", 0.3333, 0.3333, 0.0728], ["C", 0.5, 0.6667, 0.0728], ["C", 0.5, 0.1667, 0.0728], ["C", 0.6667, 0.5, 0.0728], ["C", 0.8333, 0.8333, 0.0728], ["C", 0.6667, 1.0, 0.0728], ["C", 0.8333, 0.3333, 0.0728], ["C", 0.0, 0.6667, 0.0728], ["C", 0.0, 0.1667, 0.0728], ["Si", 0.1667, 0.5, 0.1166], ["Si", 0.3333, 0.8333, 0.1166], ["Si", 0.1667, 1.0, 0.1166], ["Si", 0.3333, 0.3333, 0.1166], ["Si", 0.5, 0.6667, 0.1166], ["Si", 0.5, 0.1667, 0.1166], ["Si", 0.6667, 0.5, 0.1166], ["Si", 0.8333, 0.8333, 0.1166], ["Si", 0.6667, 1.0, 0.1166], ["Si", 0.8333, 0.3333, 0.1166], ["Si", 0.0, 0.6667, 0.1166], ["Si", 0.0, 0.1667, 0.1166], ["C", 0.1667, 0.6667, 0.1312], ["C", 0.3333, 0.0, 0.1312], ["C", 0.1667, 0.1667, 0.1312], ["C", 0.3333, 0.5, 0.1312], ["C", 0.5, 0.8333, 0.1312], ["C", 0.5, 0.3333, 0.1312], ["C", 0.6667, 0.6667, 0.1312], ["C", 0.8333, 0.0, 0.1312], ["C", 0.6667, 0.1667, 0.1312], ["C", 0.8333, 0.5, 0.1312], ["C", 0.0, 0.8333, 0.1312], ["C", 0.0, 0.3333, 0.1312], ["Si", 0.1667, 0.6667, 0.1749], ["Si", 0.3333, 0.0, 0.1749], ["Si", 0.1667, 0.1667, 0.1749], ["Si", 0.3333, 0.5, 0.1749], ["Si", 0.5, 0.8333, 0.1749], ["Si", 0.5, 0.3333, 0.1749], ["Si", 0.6667, 0.6667, 0.1749], ["Si", 0.8333, 0.0, 0.1749], ["Si", 0.6667, 0.1667, 0.1749], ["Si", 0.8333, 0.5, 0.1749], ["Si", 0.0, 0.8333, 0.1749], ["Si", 0.0, 0.3333, 0.1749], ["C", 1.0, 0.5, 0.1894], ["C", 0.1667, 0.8333, 0.1894], ["C", 0.0, 0.0, 0.1894], ["C", 0.1667, 0.3333, 0.1894], ["C", 0.3333, 0.6667, 0.1894], ["C", 0.3333, 0.1667, 0.1894], ["C", 0.5, 0.5, 0.1894], ["C", 0.6667, 0.8333, 0.1894], ["C", 0.5, 1.0, 0.1894], ["C", 0.6667, 0.3333, 0.1894], ["C", 0.8333, 0.6667, 0.1894], ["C", 0.8333, 0.1667, 0.1894], ["Si", 1.0, 0.5, 0.2332], ["Si", 0.1667, 0.8333, 0.2332], ["Si", 0.0, 0.0, 0.2332], ["Si", 0.1667, 0.3333, 0.2332], ["Si", 0.3333, 0.6667, 0.2332], ["Si", 0.3333, 0.1667, 0.2332], ["Si", 0.5, 0.5, 0.2332], ["Si", 0.6667, 0.8333, 0.2332], ["Si", 0.5, 1.0, 0.2332], ["Si", 0.6667, 0.3333, 0.2332], ["Si", 0.8333, 0.6667, 0.2332], ["Si", 0.8333, 0.1667, 0.2332], ["C", 0.1667, 0.6667, 0.2479], ["C", 0.3333, 0.0, 0.2479], ["C", 0.1667, 0.1667, 0.2479], ["C", 0.3333, 0.5, 0.2479], ["C", 0.5, 0.8333, 0.2479], ["C", 0.5, 0.3333, 0.2479], ["C", 0.6667, 0.6667, 0.2479], ["C", 0.8333, 0.0, 0.2479], ["C", 0.6667, 0.1667, 0.2479], ["C", 0.8333, 0.5, 0.2479], ["C", 0.0, 0.8333, 0.2479], ["C", 0.0, 0.3333, 0.2479], ["H", 0.1667, 0.6667, 0.2726], ["H", 0.3333, 0.0, 0.2726], ["H", 0.1667, 0.1667, 0.2726], ["H", 0.3333, 0.5, 0.2726], ["H", 0.5, 0.8333, 0.2726], ["H", 0.5, 0.3333, 0.2726], ["H", 0.6667, 0.6667, 0.2726], ["H", 0.8333, 0.0, 0.2726], ["H", 0.6667, 0.1667, 0.2726], ["H", 0.8333, 0.5, 0.2726], ["H", 0.0, 0.8333, 0.2726], ["H", 0.0, 0.3333, 0.2726], ["O", 0.0288, 0.0178, 0.6731], ["O", 0.119, 0.7064, 0.8082], ["O", 0.415, 0.77, 0.9048], ["Hf", 0.1279, 0.5083, 0.7057], ["O", 0.4677, 0.123, 0.7914], ["O", 0.9514, 0.5123, 0.8483], ["Hf", 0.6491, 0.5522, 0.7724], ["O", 0.1969, 0.9577, 0.8441], ["O", 0.4075, 0.4764, 0.9096], ["Hf", 0.5045, 0.68, 0.933], ["O", 0.8251, 0.3347, 0.9095], ["Hf", 0.852, 0.3638, 0.7538], ["O", 0.7727, 0.1773, 0.8465], ["O", 0.0183, 0.515, 0.9604], ["Hf", 0.0301, 0.7463, 0.7645], ["O", 0.5124, 0.0104, 0.6724], ["O", 0.5663, 0.5578, 0.7295], ["O", 0.2732, 0.8075, 0.7621], ["O", 0.994, 0.3188, 0.7275], ["Hf", 0.4932, 0.6716, 0.7031], ["O", 0.0291, 0.561, 0.7429], ["O", 0.6416, 0.8138, 0.6738], ["O", 0.6337, 0.3185, 0.9614], ["O", 0.0136, 0.2048, 0.9005], ["O", 0.1862, 0.9824, 0.7824], ["O", 0.1564, 0.4999, 0.9053], ["Hf", 0.7757, 0.4408, 0.8777], ["O", 0.7224, 0.4096, 0.7873], ["Hf", 0.832, 0.9852, 0.8887], ["O", 0.0755, 0.8615, 0.7285], ["O", 0.2728, 0.1981, 0.9051], ["O", 0.2679, 0.5349, 0.7941], ["O", 0.9156, 0.7627, 0.8072], ["O", 0.5232, 0.5161, 0.6735], ["O", 0.6953, 0.7702, 0.774], ["O", 0.6843, 0.0296, 0.9037], ["Hf", 0.6569, 0.2341, 0.8152], ["O", 0.1467, 0.3301, 0.9616], ["Hf", 0.9984, 0.1565, 0.7035], ["Hf", 0.2208, 0.3541, 0.8842], ["O", 0.8265, 0.188, 0.9615], ["O", 0.8428, 0.1597, 0.6744], ["O", 0.0039, 0.5113, 0.6723], ["O", 0.3307, 0.6755, 0.9598], ["O", 0.4292, 0.8098, 0.8086], ["O", 0.9226, 0.019, 0.8446], ["O", 0.9825, 0.9241, 0.9044], ["Ti", 0.7207, 0.9541, 0.7553], ["O", 0.4239, 0.3679, 0.7794], ["O", 0.3092, 0.582, 0.732], ["Hf", 0.4809, 0.3497, 0.9315], ["O", 0.5922, 0.5924, 0.8167], ["O", 0.8375, 0.6803, 0.9619], ["O", 0.6073, 0.3189, 0.8495], ["Hf", 0.1614, 0.0141, 0.9333], ["O", 0.3237, 0.6472, 0.6742], ["Hf", 0.5887, 0.1535, 0.706], ["Hf", 0.318, 0.1615, 0.7608], ["O", 0.4642, 0.0129, 0.848], ["O", 0.1699, 0.8416, 0.9592], ["O", 0.6883, 0.3551, 0.7274], ["O", 0.3423, 0.5675, 0.8532], ["O", 0.3959, 0.0946, 0.7258], ["O", 0.3435, 0.17, 0.6706], ["O", 0.8239, 0.6242, 0.7446], ["Hf", 0.6473, 0.1502, 0.932], ["O", 0.1496, 0.3426, 0.6755], ["O", 0.8589, 0.9904, 0.7296], ["O", 0.8232, 0.6631, 0.8658], ["O", 0.6554, 0.8468, 0.854], ["O", 0.7961, 0.0165, 0.7956], ["Hf", 0.383, 0.4533, 0.8191], ["O", 0.8759, 0.2905, 0.7945], ["O", 0.0152, 0.0047, 0.9633], ["O", 0.8348, 0.6635, 0.6721], ["Hf", 0.4589, 0.8191, 0.8594], ["O", 0.1818, 0.8451, 0.6709], ["Hf", 0.002, 0.3477, 0.9333], ["Hf", 0.8404, 0.7073, 0.9168], ["O", 0.6988, 0.778, 0.9089], ["O", 0.7017, 0.1277, 0.7414], ["Hf", 0.3614, 0.1137, 0.8715], ["Hf", 0.77, 0.8259, 0.8182], ["Ti", 0.9116, 0.1773, 0.8255], ["O", 0.6403, 0.8178, 0.964], ["O", 0.1788, 0.161, 0.7279], ["Hf", 0.6982, 0.5195, 0.7008], ["O", 0.2246, 0.7282, 0.8612], ["O", 0.3304, 0.1772, 0.962], ["O", 0.6768, 0.4953, 0.9112], ["O", 0.6602, 0.3333, 0.6725], ["Hf", 0.1525, 0.5509, 0.8326], ["Hf", 0.2079, 0.7209, 0.9206], ["Hf", 0.1971, 0.0028, 0.6975], ["O", 0.2696, 0.9422, 0.9045], ["Hf", 0.3131, 0.9234, 0.8087], ["O", 0.5214, 0.2056, 0.9057], ["Hf", 0.0258, 0.7416, 0.8498], ["Ti", 0.3641, 0.7122, 0.7678], ["O", 0.0958, 0.3357, 0.8402], ["O", 0.5043, 0.5107, 0.9632], ["O", 0.328, 0.2913, 0.8499], ["O", 0.5321, 0.8216, 0.7392], ["O", 0.0123, 0.6754, 0.9023], ["O", 0.506, 0.0079, 0.9621]]}, "structure_after_r2scan": {"lattice_angstrom": [[9.228, 5.328, 0.0], [-9.228, 5.328, 0.0], [0.0, 0.0, 43.179]], "sites_fractional": [["Si", 0.9992, 0.4997, 0.6347], ["Si", 0.1713, 0.8327, 0.6331], ["Si", 0.0051, 0.9995, 0.6343], ["Si", 0.1653, 0.3333, 0.6363], ["Si", 0.3318, 0.6628, 0.6352], ["Si", 0.3369, 0.1681, 0.6333], ["Si", 0.5051, 0.5, 0.6347], ["Si", 0.6638, 0.8288, 0.6362], ["Si", 0.5006, 0.999, 0.6344], ["Si", 0.6661, 0.3305, 0.6337], ["Si", 0.8358, 0.6668, 0.6341], ["Si", 0.8345, 0.1636, 0.6367], ["C", 0.1676, 0.664, 0.62], ["C", 0.3363, 0.0006, 0.619], ["C", 0.1679, 0.1688, 0.6203], ["C", 0.3348, 0.4976, 0.6215], ["C", 0.4986, 0.8306, 0.6209], ["C", 0.5025, 0.3344, 0.6195], ["C", 0.6689, 0.6671, 0.62], ["C", 0.834, 0.9966, 0.622], ["C", 0.6694, 0.1651, 0.6207], ["C", 0.8333, 0.4987, 0.6201], ["C", 0.0025, 0.8328, 0.6201], ["C", 0.9993, 0.3319, 0.621], ["Si", 0.1671, 0.6661, 0.5763], ["Si", 0.3341, 0.0001, 0.576], ["Si", 0.1667, 0.1675, 0.5765], ["Si", 0.3333, 0.4991, 0.5769], ["Si", 0.4993, 0.8325, 0.5768], ["Si", 0.5005, 0.3338, 0.5761], ["Si", 0.667, 0.6669, 0.5765], ["Si", 0.8332, 0.9991, 0.5772], ["Si", 0.6676, 0.1665, 0.5766], ["Si", 0.8332, 0.4995, 0.5764], ["Si", 0.0001, 0.8333, 0.5763], ["Si", 0.9996, 0.3327, 0.5769], ["C", 0.1667, 0.5, 0.5619], ["C", 0.3333, 0.8333, 0.5619], ["C", 0.1667, 1.0, 0.5619], ["C", 0.3333, 0.3333, 0.5619], ["C", 0.5, 0.6667, 0.5619], ["C", 0.5, 0.1667, 0.5619], ["C", 0.6667, 0.5, 0.5619], ["C", 0.8333, 0.8333, 0.5619], ["C", 0.6667, 1.0, 0.5619], ["C", 0.8333, 0.3333, 0.5619], ["C", 0.0, 0.6667, 0.5619], ["C", 0.0, 0.1667, 0.5619], ["Si", 0.1667, 0.5, 0.518], ["Si", 0.3333, 0.8333, 0.518], ["Si", 0.1667, 1.0, 0.518], ["Si", 0.3333, 0.3333, 0.518], ["Si", 0.5, 0.6667, 0.518], ["Si", 0.5, 0.1667, 0.518], ["Si", 0.6667, 0.5, 0.518], ["Si", 0.8333, 0.8333, 0.518], ["Si", 0.6667, 1.0, 0.518], ["Si", 0.8333, 0.3333, 0.518], ["Si", 0.0, 0.6667, 0.518], ["Si", 0.0, 0.1667, 0.518], ["C", 0.1667, 0.6667, 0.5034], ["C", 0.3333, 0.0, 0.5034], ["C", 0.1667, 0.1667, 0.5034], ["C", 0.3333, 0.5, 0.5034], ["C", 0.5, 0.8333, 0.5034], ["C", 0.5, 0.3333, 0.5034], ["C", 0.6667, 0.6667, 0.5034], ["C", 0.8333, 0.0, 0.5034], ["C", 0.6667, 0.1667, 0.5034], ["C", 0.8333, 0.5, 0.5034], ["C", 0.0, 0.8333, 0.5034], ["C", 0.0, 0.3333, 0.5034], ["Si", 0.1667, 0.6667, 0.4597], ["Si", 0.3333, 0.0, 0.4597], ["Si", 0.1667, 0.1667, 0.4597], ["Si", 0.3333, 0.5, 0.4597], ["Si", 0.5, 0.8333, 0.4597], ["Si", 0.5, 0.3333, 0.4597], ["Si", 0.6667, 0.6667, 0.4597], ["Si", 0.8333, 0.0, 0.4597], ["Si", 0.6667, 0.1667, 0.4597], ["Si", 0.8333, 0.5, 0.4597], ["Si", 0.0, 0.8333, 0.4597], ["Si", 0.0, 0.3333, 0.4597], ["C", 1.0, 0.5, 0.4453], ["C", 0.1667, 0.8333, 0.4453], ["C", 0.0, 0.0, 0.4453], ["C", 0.1667, 0.3333, 0.4453], ["C", 0.3333, 0.6667, 0.4453], ["C", 0.3333, 0.1667, 0.4453], ["C", 0.5, 0.5, 0.4453], ["C", 0.6667, 0.8333, 0.4453], ["C", 0.5, 1.0, 0.4453], ["C", 0.6667, 0.3333, 0.4453], ["C", 0.8333, 0.6667, 0.4453], ["C", 0.8333, 0.1667, 0.4453], ["Si", 1.0, 0.5, 0.4014], ["Si", 0.1667, 0.8333, 0.4014], ["Si", 0.0, 0.0, 0.4014], ["Si", 0.1667, 0.3333, 0.4014], ["Si", 0.3333, 0.6667, 0.4014], ["Si", 0.3333, 0.1667, 0.4014], ["Si", 0.5, 0.5, 0.4014], ["Si", 0.6667, 0.8333, 0.4014], ["Si", 0.5, 1.0, 0.4014], ["Si", 0.6667, 0.3333, 0.4014], ["Si", 0.8333, 0.6667, 0.4014], ["Si", 0.8333, 0.1667, 0.4014], ["C", 0.1667, 0.6667, 0.3868], ["C", 0.3333, 0.0, 0.3868], ["C", 0.1667, 0.1667, 0.3868], ["C", 0.3333, 0.5, 0.3868], ["C", 0.5, 0.8333, 0.3868], ["C", 0.5, 0.3333, 0.3868], ["C", 0.6667, 0.6667, 0.3868], ["C", 0.8333, 0.0, 0.3868], ["C", 0.6667, 0.1667, 0.3868], ["C", 0.8333, 0.5, 0.3868], ["C", 0.0, 0.8333, 0.3868], ["C", 0.0, 0.3333, 0.3868], ["H", 0.1667, 0.6667, 0.362], ["H", 0.3333, 0.0, 0.362], ["H", 0.1667, 0.1667, 0.362], ["H", 0.3333, 0.5, 0.362], ["H", 0.5, 0.8333, 0.362], ["H", 0.5, 0.3333, 0.362], ["H", 0.6667, 0.6667, 0.362], ["H", 0.8333, 0.0, 0.362], ["H", 0.6667, 0.1667, 0.362], ["H", 0.8333, 0.5, 0.362], ["H", 0.0, 0.8333, 0.362], ["H", 0.0, 0.3333, 0.362], ["Si", 0.0022, 0.5034, 0.9982], ["Si", 0.1648, 0.8332, 0.9992], ["Si", 0.9999, 0.0007, 0.0007], ["Si", 0.1631, 0.3319, 0.9995], ["Si", 0.3313, 0.6679, 0.9992], ["Si", 0.3314, 0.168, 0.001], ["Si", 0.5005, 0.5022, 0.0014], ["Si", 0.6614, 0.8312, 0.0008], ["Si", 0.4984, 0.9992, 0.0001], ["Si", 0.6608, 0.3311, 0.9992], ["Si", 0.8325, 0.6687, 0.9995], ["Si", 0.8306, 0.169, 0.0004], ["C", 0.1659, 0.6683, 0.0137], ["C", 0.3312, 0.0001, 0.0139], ["C", 0.1658, 0.1681, 0.0151], ["C", 0.3314, 0.5008, 0.0137], ["C", 0.4962, 0.8328, 0.015], ["C", 0.4981, 0.3342, 0.0149], ["C", 0.667, 0.6674, 0.0152], ["C", 0.8312, 0.0008, 0.0135], ["C", 0.6642, 0.1672, 0.0147], ["C", 0.8319, 0.4992, 0.0124], ["C", 0.9995, 0.8331, 0.0145], ["C", 0.9984, 0.3353, 0.0142], ["Si", 0.1665, 0.667, 0.0579], ["Si", 0.3326, 0.9996, 0.058], ["Si", 0.1666, 0.1671, 0.0584], ["Si", 0.3328, 0.5002, 0.0579], ["Si", 0.4988, 0.833, 0.0583], ["Si", 0.4997, 0.3334, 0.0585], ["Si", 0.667, 0.6667, 0.0585], ["Si", 0.8329, 0.0002, 0.058], ["Si", 0.6663, 0.1669, 0.0582], ["Si", 0.8332, 0.4994, 0.0574], ["Si", 0.0001, 0.833, 0.0581], ["Si", 0.9996, 0.3339, 0.058], ["C", 0.1667, 0.5, 0.0728], ["C", 0.3333, 0.8333, 0.0728], ["C", 0.1667, 1.0, 0.0728], ["C", 0.3333, 0.3333, 0.0728], ["C", 0.5, 0.6667, 0.0728], ["C", 0.5, 0.1667, 0.0728], ["C", 0.6667, 0.5, 0.0728], ["C", 0.8333, 0.8333, 0.0728], ["C", 0.6667, 1.0, 0.0728], ["C", 0.8333, 0.3333, 0.0728], ["C", 0.0, 0.6667, 0.0728], ["C", 0.0, 0.1667, 0.0728], ["Si", 0.1667, 0.5, 0.1166], ["Si", 0.3333, 0.8333, 0.1166], ["Si", 0.1667, 1.0, 0.1166], ["Si", 0.3333, 0.3333, 0.1166], ["Si", 0.5, 0.6667, 0.1166], ["Si", 0.5, 0.1667, 0.1166], ["Si", 0.6667, 0.5, 0.1166], ["Si", 0.8333, 0.8333, 0.1166], ["Si", 0.6667, 1.0, 0.1166], ["Si", 0.8333, 0.3333, 0.1166], ["Si", 0.0, 0.6667, 0.1166], ["Si", 0.0, 0.1667, 0.1166], ["C", 0.1667, 0.6667, 0.1312], ["C", 0.3333, 0.0, 0.1312], ["C", 0.1667, 0.1667, 0.1312], ["C", 0.3333, 0.5, 0.1312], ["C", 0.5, 0.8333, 0.1312], ["C", 0.5, 0.3333, 0.1312], ["C", 0.6667, 0.6667, 0.1312], ["C", 0.8333, 0.0, 0.1312], ["C", 0.6667, 0.1667, 0.1312], ["C", 0.8333, 0.5, 0.1312], ["C", 0.0, 0.8333, 0.1312], ["C", 0.0, 0.3333, 0.1312], ["Si", 0.1667, 0.6667, 0.1749], ["Si", 0.3333, 0.0, 0.1749], ["Si", 0.1667, 0.1667, 0.1749], ["Si", 0.3333, 0.5, 0.1749], ["Si", 0.5, 0.8333, 0.1749], ["Si", 0.5, 0.3333, 0.1749], ["Si", 0.6667, 0.6667, 0.1749], ["Si", 0.8333, 0.0, 0.1749], ["Si", 0.6667, 0.1667, 0.1749], ["Si", 0.8333, 0.5, 0.1749], ["Si", 0.0, 0.8333, 0.1749], ["Si", 0.0, 0.3333, 0.1749], ["C", 1.0, 0.5, 0.1894], ["C", 0.1667, 0.8333, 0.1894], ["C", 0.0, 0.0, 0.1894], ["C", 0.1667, 0.3333, 0.1894], ["C", 0.3333, 0.6667, 0.1894], ["C", 0.3333, 0.1667, 0.1894], ["C", 0.5, 0.5, 0.1894], ["C", 0.6667, 0.8333, 0.1894], ["C", 0.5, 1.0, 0.1894], ["C", 0.6667, 0.3333, 0.1894], ["C", 0.8333, 0.6667, 0.1894], ["C", 0.8333, 0.1667, 0.1894], ["Si", 1.0, 0.5, 0.2332], ["Si", 0.1667, 0.8333, 0.2332], ["Si", 0.0, 0.0, 0.2332], ["Si", 0.1667, 0.3333, 0.2332], ["Si", 0.3333, 0.6667, 0.2332], ["Si", 0.3333, 0.1667, 0.2332], ["Si", 0.5, 0.5, 0.2332], ["Si", 0.6667, 0.8333, 0.2332], ["Si", 0.5, 1.0, 0.2332], ["Si", 0.6667, 0.3333, 0.2332], ["Si", 0.8333, 0.6667, 0.2332], ["Si", 0.8333, 0.1667, 0.2332], ["C", 0.1667, 0.6667, 0.2479], ["C", 0.3333, 0.0, 0.2479], ["C", 0.1667, 0.1667, 0.2479], ["C", 0.3333, 0.5, 0.2479], ["C", 0.5, 0.8333, 0.2479], ["C", 0.5, 0.3333, 0.2479], ["C", 0.6667, 0.6667, 0.2479], ["C", 0.8333, 0.0, 0.2479], ["C", 0.6667, 0.1667, 0.2479], ["C", 0.8333, 0.5, 0.2479], ["C", 0.0, 0.8333, 0.2479], ["C", 0.0, 0.3333, 0.2479], ["H", 0.1667, 0.6667, 0.2726], ["H", 0.3333, 0.0, 0.2726], ["H", 0.1667, 0.1667, 0.2726], ["H", 0.3333, 0.5, 0.2726], ["H", 0.5, 0.8333, 0.2726], ["H", 0.5, 0.3333, 0.2726], ["H", 0.6667, 0.6667, 0.2726], ["H", 0.8333, 0.0, 0.2726], ["H", 0.6667, 0.1667, 0.2726], ["H", 0.8333, 0.5, 0.2726], ["H", 0.0, 0.8333, 0.2726], ["H", 0.0, 0.3333, 0.2726], ["O", 0.0298, 0.0115, 0.673], ["O", 0.1196, 0.692, 0.8068], ["O", 0.4091, 0.7579, 0.9051], ["Hf", 0.1299, 0.5003, 0.7051], ["O", 0.4725, 0.1104, 0.7919], ["O", 0.9517, 0.501, 0.8477], ["Hf", 0.6525, 0.5403, 0.7724], ["O", 0.1955, 0.9434, 0.8434], ["O", 0.4064, 0.4662, 0.9096], ["Hf", 0.5023, 0.6712, 0.9335], ["O", 0.8246, 0.3236, 0.9095], ["Hf", 0.8586, 0.3499, 0.7541], ["O", 0.7736, 0.158, 0.8465], ["O", 0.0239, 0.5127, 0.9598], ["Hf", 0.0335, 0.7349, 0.7637], ["O", 0.5095, 0.0066, 0.6723], ["O", 0.5689, 0.5463, 0.7295], ["O", 0.2804, 0.7974, 0.7619], ["O", 0.0004, 0.3099, 0.7276], ["Hf", 0.4939, 0.66, 0.7024], ["O", 0.0312, 0.5497, 0.7429], ["O", 0.6398, 0.8086, 0.6739], ["O", 0.6332, 0.3127, 0.9613], ["O", 0.0138, 0.195, 0.9011], ["O", 0.191, 0.9718, 0.7824], ["O", 0.1563, 0.4902, 0.9057], ["Hf", 0.7815, 0.4338, 0.8781], ["O", 0.727, 0.3965, 0.7865], ["Hf", 0.828, 0.9712, 0.8891], ["O", 0.0877, 0.8551, 0.7285], ["O", 0.2708, 0.1867, 0.9052], ["O", 0.2718, 0.5212, 0.7938], ["O", 0.916, 0.7481, 0.8062], ["O", 0.5234, 0.5101, 0.6733], ["O", 0.6943, 0.7564, 0.7747], ["O", 0.6846, 0.0179, 0.9053], ["Hf", 0.6631, 0.2231, 0.8151], ["O", 0.1471, 0.3245, 0.9619], ["Hf", 0.9989, 0.1469, 0.7034], ["Hf", 0.2208, 0.3425, 0.8842], ["O", 0.8263, 0.1845, 0.9619], ["O", 0.8389, 0.1548, 0.6751], ["O", 0.0032, 0.5054, 0.6726], ["O", 0.3303, 0.6693, 0.9603], ["O", 0.4319, 0.7961, 0.8086], ["O", 0.9231, 0.003, 0.8454], ["O", 0.9796, 0.9132, 0.9057], ["Ti", 0.7248, 0.9404, 0.7556], ["O", 0.4272, 0.3544, 0.7796], ["O", 0.3114, 0.5723, 0.7315], ["Hf", 0.4803, 0.3404, 0.9314], ["O", 0.5948, 0.5782, 0.8168], ["O", 0.8369, 0.6769, 0.9619], ["O", 0.6191, 0.3112, 0.8492], ["Hf", 0.16, 0.0065, 0.9343], ["O", 0.3238, 0.6421, 0.6741], ["Hf", 0.5993, 0.1475, 0.7058], ["Hf", 0.321, 0.1501, 0.7603], ["O", 0.461, 0.9971, 0.849], ["O", 0.1671, 0.8351, 0.9599], ["O", 0.7045, 0.3498, 0.7264], ["O", 0.343, 0.555, 0.8528], ["O", 0.4054, 0.0931, 0.7253], ["O", 0.3407, 0.1678, 0.6705], ["O", 0.8272, 0.6189, 0.7441], ["Hf", 0.6462, 0.1418, 0.9324], ["O", 0.1484, 0.3346, 0.6753], ["O", 0.8621, 0.9781, 0.7295], ["O", 0.8265, 0.6603, 0.8648], ["O", 0.6537, 0.8335, 0.8543], ["O", 0.8031, 0.0026, 0.7957], ["Hf", 0.3863, 0.4397, 0.8193], ["O", 0.8819, 0.2782, 0.7953], ["O", 0.0158, 0.0029, 0.9635], ["O", 0.8337, 0.66, 0.6721], ["Hf", 0.4553, 0.8022, 0.8597], ["O", 0.1816, 0.8401, 0.6704], ["Hf", 0.0021, 0.337, 0.9336], ["Hf", 0.8395, 0.6969, 0.9169], ["O", 0.6949, 0.7638, 0.909], ["O", 0.7069, 0.1168, 0.7421], ["Hf", 0.3552, 0.0945, 0.8722], ["Hf", 0.7703, 0.8093, 0.8191], ["Ti", 0.9145, 0.1611, 0.8257], ["O", 0.6379, 0.8121, 0.9639], ["O", 0.1783, 0.1497, 0.7283], ["Hf", 0.704, 0.5133, 0.7008], ["O", 0.2238, 0.7144, 0.8593], ["O", 0.33, 0.1715, 0.9622], ["O", 0.677, 0.4857, 0.9106], ["O", 0.6592, 0.3277, 0.6723], ["Hf", 0.1521, 0.5369, 0.8315], ["Hf", 0.2012, 0.7043, 0.9222], ["Hf", 0.2019, 0.9982, 0.6969], ["O", 0.2623, 0.9277, 0.9047], ["Hf", 0.3165, 0.9108, 0.8083], ["O", 0.5187, 0.1936, 0.9057], ["Hf", 0.0259, 0.7291, 0.848], ["Ti", 0.3696, 0.7001, 0.7675], ["O", 0.0972, 0.3223, 0.8405], ["O", 0.5044, 0.504, 0.963], ["O", 0.3295, 0.2782, 0.8502], ["O", 0.5371, 0.8101, 0.739], ["O", 0.0065, 0.6573, 0.9024], ["O", 0.5049, 0.0026, 0.9624]]}, "definitions": "The barrier for holes is the channel's valence edge less the insulator's, and that for electrons is the insulator's conduction edge less the channel's. By our own rule, the glass's valence edge passes over one filled level for every 20 anions, which in oxides usually puts it 0.2 to 0.7 eV under the highest, and with nitrogen can put it further. Its conduction edge passes over up to as many empty levels that are spread over fewer than ten atoms.", "run_times": ["r²SCAN and HSE06 on the channel's crystal (8 atoms): 8 s on 16 vCPUs (Intel Xeon).", "melt, quench and vibrations of the glass with PET-MAD, 6 runs (99 atoms): 1,401 to 1,451 s each on 4 vCPUs (AMD EPYC).", "r²SCAN relaxation of the glass in the DFT code, 6 runs (99 atoms): 182 to 562 s each on 16 vCPUs (AMD EPYC).", "levels of the glass in the DFT code, once with HSE06 and twice with dielectric-dependent PBE0, 6 runs (99 atoms): 435 to 839 s each on 16 vCPUs (AMD EPYC, Intel Xeon).", "melt and quench of the insulator on the channel with PET-MAD, 10 runs (273 atoms): 812 to 2,491 s each on 16 vCPUs (AMD EPYC, Intel Xeon).", "r²SCAN relaxation of the stack in the DFT code, 10 runs (369 atoms): 227 to 455 s each on 16 vCPUs (AMD EPYC, Intel Xeon)."]}